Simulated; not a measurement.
{"formula": "RhPtAg", "space_group": "P4/nmm", "property": "relaxed structure and formation energy", "method": {"name": "r²SCAN", "program": "dft", "known_error": "On alloys and other crystals with few anions or none in our tests, it missed measured formation enthalpies by 0.05 eV per atom and volumes by 1.5% on average. Its competing phases and elements may have used any of our builds. Put on one zero, their energies agreed within 0.13 meV per atom in nine of ten, but about one magnetic run in fifty ended in another state."}, "notes": ["A learned potential took the relaxation's first steps, and DFT finished it. No distortion of lower symmetry was looked for, except any that an order of spins or orbitals brings, so the crystal may be unstable against one.", "The values with spin–orbit coupling rest on a further run, with no atom moved. All the others leave it out.", "The hull is built from a list of measured and predicted phases of these elements, in the same method. Most of those were relaxed by a learned potential and then loosely by DFT, which in a few left the potential's cell as it was.", "In our tests the cohesive energies of 22 transition metals missed by 0.4 eV per atom on average, and a compound carries its elements' errors in proportion.", "The states at the Fermi level are averaged over about 0.1 eV.", "The formation energy is relative to fcc Rh, fcc Pt and fcc Ag.", "Our list of phases has no other structure of this formula, so none was compared."], "structure": {"origin_choice": 2, "cell": {"a": 2.754, "c": 12.114}, "sites": [["Rh", "2c", 0.25, 0.25, 0.0742], ["Pt", "2c", 0.25, 0.25, 0.767], ["Ag", "2c", 0.25, 0.25, 0.4098]], "relaxed_in": "r²SCAN", "before_relaxation": {"source": "a calculated one from the Alexandria database", "space_group": "P4/nmm", "origin_choice": 2, "cell": {"a": 2.787, "c": 12.168}, "sites": [["Rh", "2c", 0.25, 0.25, 0.0747], ["Pt", "2c", 0.25, 0.25, 0.7666], ["Ag", "2c", 0.25, 0.25, 0.4096]]}}, "values": {"formation_energy_eV_per_atom": -0.022, "energy_above_hull_meV_per_atom": 33, "cohesive_energy_eV_per_atom": 4.69, "band_gap_eV": 0.0, "states_at_fermi_level_per_eV_per_atom": 0.78, "unenhanced_sommerfeld_coefficient_mJ_per_K2_per_mol_of_atoms": 1.84, "density_g_per_cm3": 14.67, "volume_Å3_per_atom": 15.32, "magnetic_order": "none", "formation_energy_with_spin_orbit_eV_per_atom": -0.017, "band_gap_with_spin_orbit_eV": 0.0, "states_at_fermi_level_with_spin_orbit_per_eV_per_atom": 0.78, "dimensions_of_bonding": 3, "is_polar": false, "nearest_neighbours_Å": {"Rh–Rh": 2.65, "Rh–Pt": 2.74, "Ag–Ag": 2.75}, "neighbours": {"Rh": "8 Rh (4 at 2.65 and 4 at 2.75 Å) and 4 Pt at 2.74 Å [cuboctahedron]", "Pt": "4 Rh at 2.74 Å, 4 Pt at 2.75 Å and 4 Ag at 2.90 Å [cuboctahedron]", "Ag": "8 Ag (4 at 2.75 and 4 at 2.93 Å) and 4 Pt at 2.90 Å [cuboctahedron]"}, "lowest_mixture_of_other_formulas": [{"formula": "PtAg", "space_group": "R-3m", "share_of_atoms": 0.667, "formation_energy_eV_per_atom": -0.082, "structure_is_from": "the Materials Project"}, {"formula": "Rh", "share_of_atoms": 0.333}], "energy_above_that_mixture_meV_per_atom": 33}, "notes_on_the_results": {"notes": ["No lower state came from starting with parallel or opposed spins."]}, "run_times": {"relaxation_and_ground_state": ["The learned potential PET-MAD, first guess at the structure, which DFT may not use (6 atoms): 12 s on 4 vCPUs (AMD EPYC).", "r²SCAN single point, 16 runs: from 7 s (6 atoms, 324 k-points, light settings) to 32 s (12 atoms, 196 k-points, spin-polarised, light settings) on 4 vCPUs (AMD EPYC), summing to 4.2 min.", "r²SCAN single point (12 atoms, 200 k-points, spin-polarised, light settings): 16 s on 16 vCPUs (AMD EPYC).", "r²SCAN relaxation (6 atoms, 392 k-points, 5 steps): 20 s on 4 vCPUs (AMD EPYC).", "r²SCAN relaxation (6 atoms, 972 k-points, 4 steps): 8 s on 16 vCPUs (AMD EPYC).", "r²SCAN single point with band energies (6 atoms, 484 k-points, bands at 241 k-points): 20 s on 4 vCPUs (AMD EPYC).", "r²SCAN single point with density of states (6 atoms, 363 k-points, 2,904-point k-mesh for the density of states): 16 s on 4 vCPUs (AMD EPYC).", "r²SCAN+SOC single point with density of states (6 atoms, 363 k-points, 2,904-point k-mesh for the density of states): 23 s on 16 vCPUs (AMD EPYC).", "Together these used 34 vCPU-minutes."]}}